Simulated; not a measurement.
{"formula": "SrMnF4", "space_group": "I4/mcm", "property": "magnetic ground state among collinear orders", "method": {"name": "r²SCAN+U (U = 1.7 eV on Mn)", "program": "dft", "known_error": "On oxides and halides with a U in our tests, it told rightly whether a magnet has a net moment or is an antiferromagnet in 158 of 184, missed measured ordered moments by 0.3 μB on average, and gave an order to 10 of 11 that really have none. Its competing phases and elements may have used any of our builds. Put on one zero, their energies agreed within 0.13 meV per atom in nine of ten, but about one magnetic run in fifty ended in another state."}, "notes": ["The moments are spins alone, and a site's is that within a sphere whose radius is about 0.4 of its atom's shortest bond.", "In our tests on five chlorides and bromides, the gap in r²SCAN with a U was up to 1.5 eV too narrow. We have tested no fluoride, whose gap may be several eV too narrow."], "caution": "Some of these results are doubtful; see the notes after them.", "structure": {"cell": {"a": 5.599, "c": 11.102}, "sites": [["Sr", "4a", 0, 0, 0.25], ["Mn", "4d", 0, 0.5, 0], ["F", "16l", 0.1991, 0.6991, 0.1212]], "relaxed_in": "r²SCAN+U (U = 1.7 eV on Mn)", "starting_structure": "a calculated one from the Open Quantum Materials Database"}, "values": {"magnetic_order": "antiferromagnetic", "kind_of_order_is_decided_in_this_method": true, "net_moment_μB_per_formula_unit": 0.0, "site_moments_μB": {"Mn": [4.22, -4.22]}, "list_of_orders": [{"order": "spins opposed in all of the Mn–Mn pairs at 3.96 Å, none at 5.55 Å and none at 5.60 Å", "energy_meV_per_magnetic_atom": -1.7}, {"order": "the ground state's order (spins opposed in all of the Mn–Mn pairs at 3.96 Å, all at 5.55 Å and none at 5.60 Å)", "energy_meV_per_magnetic_atom": -1.7}, {"order": "spins opposed in half of the Mn–Mn pairs at 3.96 Å, all at 5.55 Å and all at 5.60 Å", "energy_meV_per_magnetic_atom": -0.9}, {"order": "spins opposed in half of the Mn–Mn pairs at 3.96 Å, none at 5.55 Å and all at 5.60 Å", "energy_meV_per_magnetic_atom": -0.9}, {"order": "parallel spins", "energy_meV_per_magnetic_atom": 0}]}, "ground_state": {"method": "r²SCAN+U", "program": "dft", "energy_above_hull_meV_per_atom": 47}, "notes_on_the_results": {"notes": ["By their coarse meshes of k-points, the list's energies can be several meV off.", "Another structure of this formula, one from Alexandria in space group I4_1/a, lies 17 meV per atom below the crystal.", "Spins are opposed in all of the Mn–Mn pairs at 3.96 Å and in all at 5.55 Å. The spins form alternating (101) layers, 2.5 Å apart.", "This is the lowest state found from seven collinear starts. The list's distances and energies, per Mn, are from rougher runs with fewer k-points, on the structure relaxed from parallel spins. With the full k-points, and relaxed only where that promised a gain, this state lies 1.7 meV per Mn below parallel spins. Relaxing this order promised next to no gain, so its structure is the one to which the parallel start relaxed. The list leaves out further states, from −0.9 up."]}}